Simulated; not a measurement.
{"material": "amorphous Sn₃₈Zn₃₇In₂₅ oxide", "family": "amorphous oxide semiconductors", "design": {"base": "In", "second": "Zn", "second_percent": 37, "third": "Sn", "third_percent": 38, "fourth": null, "fourth_percent": 0}, "nominal_atomic_percent": {"In": 9.98, "O": 60.08, "Sn": 15.17, "Zn": 14.77}, "method": "One cell of this glass, which learned potentials quenched from the melt and DFT then relaxed. One cell's values scatter about the glass's. Springs kept the hot anions from pairing. So fast a quench leaves more disorder than a real glass has, and the composition may really crystallise or unmix. VASP then calculated the cells in r²SCAN+rVV10 at one k-point, without spin. A cell counts as relaxed if no force is over 0.15 eV/Å. A learned potential proposes how the ions follow a strain or a field, and directions in which it slides are pinned. That can leave one cell's modulus a fifth too high. The moduli are Voigt's averages, an upper bound. Neighbours are counted within 1.32 times the cation's usual distance to its three nearest anions, and their means are over the cations. The mean bond length averages each kind of bond's median. The formation energy is from the elements' crystals and molecules, whose runs had their own cutoff and k-meshes, with no correction. The electrons' responses are plain r²SCAN's. ε∞ is from our DFT code, by perturbation theory on a 3×3×3 mesh, with the cells as VASP had relaxed them. The ions' part of κ is VASP's, with Born charges from a finite field at one k-point. The spectrum is VASP's, of independent electrons on a 3×3×3 mesh, with the empty bands raised by HSE06's shift. Tauc's line is fitted where α is 30,000 to 200,000 per cm, and no gap is given where it ends well below the cells' lowest transitions. The index is at 633 nm, from our DFT code's ε∞, with that spectrum's dispersion.", "check_against_measurements": {"summary": "Against measurements on dense films and bulk glasses of oxides and oxynitrides, this method's mean error, and its root-mean-square error in a change, were: density 1% low and 5% (45 cases); Young's modulus 18% low and 21% (29 cases); index 1% high and 3% (34 cases); dielectric constant κ 3% low and 37% (76 cases); Tauc gap 13% low and 23% (31 cases, and 1 with no value). Over amorphous materials of all sorts, they were 1% high and 2% for 50 bond lengths, and 1% high and 13% for 53 coordination numbers. No formation energy or thermal conductivity was compared. Those cases had ε∞ from VASP's finite field at one k-point, so the index and κ with our DFT code's ε∞ haven't been compared with measurements.", "properties": {"density": {"bar": "met", "least_change_taken_as_resolved": "12%"}, "Young's modulus": {"bar": "missed, with an error in a change of 21% (23% among films), against a bar of 11% and 64% for predicting no change", "least_change_taken_as_resolved": "26%"}, "refractive index": {"bar": "missed, with an error in a change of 4.1% among films, against a bar of 3.5% and 19% for predicting no change", "least_change_taken_as_resolved": "7%"}, "dielectric constant κ": {"bar": "missed, with an error in a change of 37% (45% among films), against a bar of 15% and 90% for predicting no change", "least_change_taken_as_resolved": "57%"}, "mean bond length": {"bar": "missed, with an error in a change of 2.7% among films, against a bar of 2% and 22% for predicting no change", "least_change_taken_as_resolved": "4%"}, "mean coordination number": {"bar": "missed, with an error in a change of 13% (15% among films), against a bar of 10% and 69% for predicting no change", "least_change_taken_as_resolved": "17%"}}}, "atoms_in_the_cell": {"In": 10, "O": 60, "Sn": 15, "Zn": 15}, "density_g_per_cm3": 6.351, "youngs_modulus_gpa": 98.815, "mean_coordination": 5.225, "mean_bond_length_angstrom": 2.065, "formation_energy_ev_per_atom": -1.706, "static_dielectric_constant": 14.629, "refractive_index": 2.14, "bulk_modulus_gpa": 108.863, "shear_modulus_gpa": 36.633, "electronic_dielectric_constant": 4.317, "hse06_gap_between_levels_at_gamma_ev": 2.31, "failures": [], "structure_from_the_learned_potential": {"cubic_cell_side_angstrom": 10.855, "positions_angstrom": {"In": [[1.58, 10.851, 2.191], [9.996, 7.287, 9.562], [1.891, 9.291, 9.994], [0.292, 5.114, 6.11], [6.43, 6.661, 8.274], [0.275, 1.893, 10.623], [7.153, 8.603, 3.025], [7.337, 4.089, 6.151], [8.637, 2.023, 2.184], [10.099, 10.415, 8.16]], "O": [[1.94, 3.757, 5.497], [6.674, 1.511, 2.163], [7.895, 5.991, 6.973], [10.493, 0.897, 6.533], [5.732, 7.982, 10.063], [10.51, 3.949, 10.426], [6.855, 4.663, 4.161], [10.835, 9.503, 2.813], [3.586, 8.811, 6.341], [8.923, 9.651, 5.363], [8.242, 8.694, 1.276], [5.584, 9.472, 1.826], [8.193, 6.235, 9.824], [1.728, 0.33, 0.2], [1.039, 1.15, 3.762], [8.06, 3.285, 8.087], [1.964, 2.572, 9.503], [9.636, 1.28, 9.231], [2.787, 7.48, 9.195], [0.431, 6.33, 0.056], [2.769, 5.06, 10.749], [9.24, 4.037, 2.175], [4.239, 1.83, 4.017], [9.531, 8.452, 7.817], [2.141, 7.368, 2.809], [3.724, 10.465, 9.243], [3.357, 10.157, 3.107], [5.359, 5.417, 9.507], [7.249, 6.174, 2.052], [0.971, 9.279, 5.242], [7.785, 2.727, 10.827], [9.36, 4.44, 5.182], [2.045, 6.437, 5.89], [10.438, 6.249, 2.922], [5.379, 2.31, 9.463], [1.358, 3.492, 1.848], [0.259, 3.765, 7.742], [10.099, 0.881, 1.277], [8.06, 7.273, 4.32], [3.411, 8.763, 0.528], [6.719, 8.404, 6.95], [5.073, 3.755, 6.578], [0.432, 6.352, 8.155], [10.604, 9.229, 10.197], [2.897, 4.595, 7.943], [10.424, 7.098, 5.535], [4.497, 0.821, 0.821], [6.723, 10.618, 9.755], [5.184, 0.236, 6.858], [3.856, 5.014, 3.847], [6.902, 2.171, 5.46], [5.302, 7.589, 3.791], [4.967, 3.966, 1.559], [9.035, 1.008, 4.016], [2.739, 1.366, 6.471], [4.583, 6.658, 1.513], [1.383, 9.743, 7.955], [7.934, 0.385, 7.474], [4.814, 6.411, 6.704], [6.368, 10.262, 4.213]], "Sn": [[3.852, 8.281, 2.519], [7.379, 1.63, 9.148], [8.62, 5.446, 3.55], [3.273, 10.501, 7.219], [1.318, 4.868, 9.316], [5.107, 9.89, 10.736], [0.081, 4.919, 1.421], [5.521, 5.409, 2.864], [10.622, 10.822, 4.736], [4.045, 6.61, 10.467], [0.587, 7.812, 3.866], [3.566, 4.978, 5.813], [7.663, 0.409, 5.398], [8.564, 7.765, 6.178], [5.111, 0.478, 2.865]], "Zn": [[6.406, 10.036, 7.895], [3.115, 4.053, 1.675], [5.217, 8.077, 5.639], [9.78, 2.425, 7.503], [5.869, 2.573, 0.654], [3.42, 1.464, 10.135], [4.981, 1.92, 5.856], [1.944, 2.769, 7.442], [2.418, 2.154, 4.552], [8.535, 4.298, 9.897], [0.812, 8.07, 6.881], [9.733, 9.814, 1.057], [7.299, 7.226, 0.407], [4.655, 3.868, 8.556], [3.142, 7.225, 7.38]]}}, "structure_relaxed_by_dft": {"cubic_cell_side_angstrom": 10.838, "positions_angstrom": {"In": [[1.57, 10.831, 2.187], [9.966, 7.29, 9.567], [1.884, 9.277, 9.978], [0.292, 5.096, 6.081], [6.414, 6.642, 8.255], [0.281, 1.909, 10.621], [7.151, 8.588, 3.015], [7.317, 4.076, 6.136], [8.624, 2.027, 2.189], [10.083, 10.411, 8.162]], "O": [[1.934, 3.751, 5.473], [6.668, 1.494, 2.156], [7.882, 5.972, 6.955], [10.502, 0.902, 6.535], [5.715, 7.973, 10.025], [10.502, 3.97, 10.404], [6.844, 4.647, 4.147], [10.825, 9.471, 2.819], [3.577, 8.799, 6.296], [8.901, 9.632, 5.363], [8.24, 8.676, 1.266], [5.581, 9.451, 1.815], [8.162, 6.236, 9.787], [1.726, 0.336, 0.196], [1.037, 1.139, 3.766], [8.032, 3.287, 8.077], [1.96, 2.572, 9.477], [9.625, 1.296, 9.229], [2.782, 7.47, 9.17], [0.407, 6.378, 0.098], [2.732, 5.066, 10.752], [9.235, 4.039, 2.163], [4.23, 1.836, 3.994], [9.517, 8.445, 7.809], [2.157, 7.338, 2.837], [3.725, 10.445, 9.223], [3.352, 10.138, 3.109], [5.345, 5.393, 9.487], [7.248, 6.163, 2.04], [0.962, 9.267, 5.264], [7.782, 2.733, 10.817], [9.347, 4.412, 5.168], [2.04, 6.426, 5.863], [10.445, 6.23, 2.949], [5.375, 2.287, 9.439], [1.347, 3.471, 1.838], [0.257, 3.764, 7.719], [10.095, 0.886, 1.291], [8.059, 7.263, 4.307], [3.391, 8.753, 0.532], [6.713, 8.383, 6.942], [5.062, 3.75, 6.561], [0.423, 6.352, 8.159], [10.583, 9.241, 10.169], [2.894, 4.586, 7.927], [10.401, 7.076, 5.541], [4.484, 0.819, 0.82], [6.729, 10.6, 9.761], [5.2, 0.206, 6.837], [3.85, 4.98, 3.826], [6.876, 2.165, 5.459], [5.304, 7.556, 3.777], [4.965, 3.964, 1.543], [9.007, 1.002, 4.018], [2.791, 1.38, 6.461], [4.582, 6.648, 1.499], [1.39, 9.75, 7.946], [7.935, 0.383, 7.475], [4.808, 6.404, 6.687], [6.346, 10.232, 4.207]], "Sn": [[3.851, 8.267, 2.512], [7.382, 1.628, 9.144], [8.611, 5.434, 3.542], [3.279, 10.477, 7.201], [1.32, 4.859, 9.285], [5.095, 9.875, 10.715], [0.094, 4.931, 1.421], [5.519, 5.402, 2.851], [10.595, 10.803, 4.738], [4.033, 6.587, 10.441], [0.604, 7.794, 3.888], [3.558, 4.972, 5.798], [7.629, 0.4, 5.402], [8.552, 7.745, 6.172], [5.101, 0.474, 2.854]], "Zn": [[6.412, 10.0, 7.909], [3.111, 4.05, 1.715], [5.225, 8.079, 5.619], [9.752, 2.435, 7.478], [5.861, 2.57, 0.644], [3.408, 1.471, 10.123], [4.946, 1.908, 5.855], [1.923, 2.745, 7.416], [2.413, 2.165, 4.522], [8.525, 4.305, 9.868], [0.77, 8.062, 6.915], [9.718, 9.811, 1.049], [7.273, 7.218, 0.396], [4.647, 3.84, 8.536], [3.135, 7.228, 7.35]]}}, "run_times": ["r²SCAN response to a field in our DFT code, 4 runs (98 to 100 atoms): 28 to 34 s each on one H100."]}